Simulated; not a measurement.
{"film": "amorphous InGaZnO₄ of low density (5.24 g/cm³)", "defect": "an oxygen vacancy", "method": "Plane-wave PAW DFT in VASP 6.6.1, with the potentials In_d, Ga_d_GW, Zn, O and H, at 450 eV, in a periodic amorphous cell of about 72 metal atoms, made self-consistent at the one k-point (¼, ¼, ¼). Each run begins with a rough one in PBEsol, which in a charged cell gives a BRMIX warning, as it starts from neutral atoms. Every run is a single point at a structure that r²SCAN relaxed in our DFT code, in a cell that a learned potential had quenched. A defect's structure is a minimum from a search about one site. It needn't be the lowest there, nor its charge the stable one. The cell has one defect for about 100 O, and a uniform background cancels any charge. Its O are matched to the perfect film's by the least movement, which also names any vacant site, and a distance from the defect is from the nearest of that site and its H. r²SCAN and LAK are meta-GGAs, and HSE06 is a screened hybrid. A shift is a core electron's binding energy, as XPS sees it, less its element's mean in the perfect cell. An initial-state shift has no hole, and is that of the depth of r²SCAN's 1s level, for the metals too. A shift with the hole comes from the cost in total energy of taking an electron from one atom's O 1s, In 3d, Ga 2p or Zn 2p shell and out of the cell, while the valence electrons relax, without spin, and the atoms and the other core electrons are held. That cost less the 1s level's depth is set against its mean over eight O, or two atoms of that metal, drawn at random from the perfect cell, and the difference is added to the initial-state shift. A defect's cell is aligned with the perfect one on the levels of the half of the atoms that lie furthest from the defect. The atoms described are any hydroxyl's O, the nearest metal to any H on metal and, where electrons are trapped, the nearby metal or pair of metals whose spheres gain most s electrons in r²SCAN. Beside an H, those must also match the metals that hold the electrons in our DFT code. If that leaves no O or no metal, the most changed one is added, which is that within 4 Å whose 1s level the defect moves most, up or down. In, Ga and Zn count as bonded to O within 2.65, 2.35 and 2.5 Å, and to H within 2.45, 2.2 and 2.25, and H to O within 1.3.", "film's_making": "The film is modelled by 8 cubic, periodic and stoichiometric cells of 168 atoms, with no surface and no hydrogen of their own. A learned potential cooled each from a melt, at 10 K/ps from 1,900 to 700 K, in a swollen box that it then released, which left it less dense, with wider voids. r²SCAN relaxed the cells to zero pressure, though a cube keeps a shear stress of about 1 GPa, and aged them: it put a vacancy (neutral, and +2) or a proton at each O, or a hydride beside each metal atom, relaxed, undid that and relaxed again, and kept any form that was over 0.04 eV lower with no O–O or metal–metal bond. A wider search can still find lower ones. A sputtered or ALD film isn't made so, and its structure may differ.", "known_errors": "An initial-state shift can have the wrong sign beside a defect: in our first 450 or so defects, r²SCAN's hole added 0.4 to 1.0 eV at a hydroxyl, and took 0.3 to 1.0 eV from a metal with trapped electrons, 0.2 ± 0.1 from a hydride's metal and 0.1 ± 0.2 from an O beside a vacancy. Beside a charged defect that was alone, with no free carriers, the shifts would be roughly 0.2 eV higher for each positive charge and lower for each negative one, which can be 100% of them, and that isn't added. The few drawn atoms leave the zero of the shifts with a hole unsure by about 0.04 eV, or 8% of a shift of 0.5 eV. In five defects' cells, a cutoff of 600 eV or four k-points moved r²SCAN's shifts by at most 0.01 eV, or 2% of their mean size. Between gases, such shifts were within about 5% of those of PySCF with all electrons, though each metal had only two or three gases. No larger cell was tried, and no second code has repeated a film.", "lab_check": "Against hydroxyls' measured O 1s shifts in eight crystalline hydroxides and oxyhydroxides, r²SCAN's were 14% (0.16 eV) off on average, mostly too small, which passes our bar of 25%. LAK's and HSE06's were 12% off. In amorphous InGaZnO₄, ZnGa₂O₄ and ZnAl₂O₄, seven separations of O 1s from a metal's line, less the same in that metal's own oxide, were 92% (0.23 eV) off in r²SCAN, which misses that bar, though the sources themselves scatter by 0.1 to 0.3 eV. The shifts of metal–metal bonds in GaSe and InSe had the right sign and were 33% too small, but are too few for a test. No shift at a vacancy or a hydride was checked.", "series": "XPS shifts: oxygen vacancies in amorphous InGaZnO₄ of low density (5.24 g/cm³)", "cell": {"name": "cell 2, site 101", "atoms_with_no_defect": "In24 Ga24 Zn24 O96", "side_Å": 13.11, "film's_density_g/cm³": 5.24}, "charge": "+2", "metals_about_the_vacant_site_in_the_perfect_film": "InGa2Zn", "atoms_within_4_Å_of_the_defect_or_described_below,_by_their_numbers_in_this_cell,_xyz_in_Å": "the vacant site: 0.00 0.00 0.00; O 120: -0.92 -0.21 -1.33; O 133: 0.59 0.28 1.72; Ga 25: -1.14 -0.40 1.49; Ga 32: -0.42 1.54 -1.22; Zn 56: -0.31 -1.94 -0.75; In 13: 2.09 1.16 0.68; O 89: 0.69 2.59 0.00; O 96: -1.37 -2.21 1.11; O 90: -2.64 0.51 0.89; O 113: 1.22 -2.70 0.08; O 109: -1.94 2.55 -1.14; O 157: 0.77 2.08 -2.58; O 163: 3.25 0.94 -0.98; O 159: -1.41 -0.15 3.32; Zn 51: -0.21 1.35 3.42; Zn 71: -2.36 -1.22 -2.61; Zn 62: 2.32 0.88 -2.86; O 100: -1.46 -2.90 -2.01; O 102: -1.17 2.78 2.51", "about_this_form": ["A wider search in r²SCAN has since found a lower form at this site and charge.", "The film doesn't go back once this defect is undone, so its changes include a lasting rearrangement."], "atoms": [{"line": "O 1s of atom 133", "is": "the most changed O within 4 Å", "neighbours_(and_how_many_O_each_metal_has)": "Ga at 1.87 Å (4 O), In at 2.02 Å (4 O), Zn at 2.17 Å (4 O)", "from_the_defect_Å": 1.84, "in_the_perfect_film": "Ga at 1.96 Å (5 O), Zn at 2.00 Å (4 O), In at 2.03 Å (5 O)", "moved_from_there_Å": 1.25, "initial-state_shift_in_r²SCAN_eV": 0.06, "of_which_the_change_from_the_perfect_film_eV": 0.86, "shift_with_the_hole_eV": {"r²SCAN": -0.1, "LAK": -0.08, "HSE06": -0.08}}, {"line": "In 3d of atom 13", "is": "the most changed metal within 4 Å", "neighbours": "O at 2.02, 2.04, 2.12 and 2.13 Å; nearest metal Ga at 3.17 Å", "from_the_defect_Å": 2.48, "in_the_perfect_film": "O at 2.03, 2.08, 2.09, 2.21 and 2.42 Å; nearest metal Ga at 3.11 Å", "moved_from_there_Å": 0.12, "initial-state_shift_in_r²SCAN_eV": 0.61, "of_which_the_change_from_the_perfect_film_eV": 0.64, "shift_with_the_hole_eV": {"r²SCAN": 0.57, "LAK": 0.55, "HSE06": 0.63}}], "other_atoms_within_4_Å": {"columns": "the atom (and its neighbours), its distance from the defect in Å, its initial-state shift in r²SCAN, and the change in that from the perfect film, in eV", "rows": ["O 120 (GaZn2, was InGaZn) 1.63 -0.01 0.67", "Ga 25 (4 O) 1.92 0.03 -0.06", "Ga 32 (4 O, was 5 O) 2.01 0.14 0.23", "Zn 56 (4 O) 2.10 -0.06 -0.33", "O 89 (InGaZn2) 2.68 0.34 0.61", "O 96 (InGaZn2) 2.83 0.33 0.02", "O 90 (InGaZn, was In2GaZn) 2.83 0.12 0.14", "O 113 (In2Zn) 2.97 -0.22 0.04", "O 109 (In2Ga, was In3Ga) 3.40 0.27 0.17", "O 157 (GaZn3, was GaZn2) 3.40 0.31 0.39", "O 163 (In2Zn2) 3.52 0.32 0.21", "O 159 (Ga2Zn) 3.61 -0.30 -0.22", "Zn 51 (4 O) 3.69 0.19 0.57", "Zn 71 (4 O) 3.73 0.16 0.33", "Zn 62 (5 O, was 4 O) 3.79 -0.05 0.02", "O 100 (Ga2Zn2, was GaZn2) 3.82 0.04 -0.03", "O 102 (In2Zn2) 3.92 -0.14 0.16"]}, "initial-state_shifts_in_r²SCAN_of_the_cell's_95_O": {"mean_change_from_the_perfect_film_of_the_12_within_4_Å_eV": 0.25, "greatest_eV": {"here": 1.19, "at_the_same_sites_in_the_perfect_film": 0.97}, "number_over_+0.8_eV": {"here": 4, "at_the_same_sites_in_the_perfect_film": 1}}, "rough_addition_to_the_shifts_beside_the_defect_if_it_were_alone,_with_no_background_or_free_carriers,_as_a_point_charge_in_the_film's_calculated_static_permittivity_eV": 0.51, "mean_seconds_for_one_hole_on_16_vCPUs,_with_the_last_two_starting_from_r²SCAN's_orbitals": {"the start in PBEsol": 224, "r²SCAN": 394, "LAK": 500, "HSE06": 2652}, "run_times": ["r²SCAN ground state, with core levels and field gradients, in VASP, 2 runs (167 to 168 atoms): 746 to 1,088 s each on 16 vCPUs (AMD EPYC).", "single points with a core hole in r²SCAN, then LAK, then HSE06, in VASP, 2 runs (167 atoms): 3,257 to 4,285 s each on 16 vCPUs (Intel Xeon).", "LAK ground state, with core levels and field gradients, in VASP (167 atoms): 726 s on 16 vCPUs (AMD EPYC).", "HSE06 ground state, with core levels and field gradients, in VASP (167 atoms): 3,750 s on 16 vCPUs (AMD EPYC)."]}